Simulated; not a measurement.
{"step": "CH3C(CH2)CH3* → CH3C(CH2)CH2* + H*", "face": "RuAl(100)", "about": "Part of a network of reactions for the thermal atomic layer deposition of RuAl on itself. The slab was cut from the crystal at rev-vdW-DF2's lattice (a = 2.993 Å), and is 8.8 Å thick, with its lowest 57% of atoms held and Al outermost. In rev-vdW-DF2 it had the lowest surface energy of 8 endings of 5 low-index faces that aren't polar, each in its smallest cell, at chemical potentials midway between those of the film's equilibria with its two neighbouring solids. In rev-vdW-DF2's tests of this slab with Cl, CO and an adatom, a finer k-mesh than the energies' moved an energy of adsorption by up to 0.02 eV (0.9%), a wider cell (where the site was the same) by 0.02 eV (0.9%), and more held layers by 0.02 eV (1.2%), where the percentages are of those energies' mean size.", "method": "Plane-wave PAW DFT in our DFT code. rev-vdW-DF2 made the structures and vibrations, from starts that learned potentials proposed, and r²SCAN+rVV10, optB88-vdW and RPBE are single points on those structures. optB88-vdW is close kin to rev-vdW-DF2, so their agreement shows little, and RPBE has no dispersion, so it binds large fragments too weakly. A star marks what is adsorbed. Each fragment is alone in its cell on a clean face, where a film that grows is crowded and rough. Energies are electronic, with no zero-point energy unless they say so. The slab is Al48Ru36, with its lowest 48 atoms held, in a cell of 1.07 nm² by 27.5 Å, with a dipole correction. Its k-mesh is 2×2 shifted for structures and 3×3 for energies, which are extrapolated from a Gaussian smearing of 0.2 eV. Each energy had a search for lower electronic states. rev-vdW-DF2's also tested for a magnet, and the other methods have spin only where it found one. Wavenumbers are with the slab held still, so by the reduced mass the stretch of a bond to one of its atoms is too low, by up to about half where that atom is much the lighter. Reactants and products are each at their lowest found, and apart, from runs that aren't among those timed here. Free molecules and solids were relaxed in rev-vdW-DF2 too, in cells and meshes of their own, and each method has one cutoff for them and the slab. Atoms count as bonded within 1.22 times the sum of their covalent radii plus 0.1 Å, and hollows of different stacking aren't told apart.", "search": "The learned potential PET-MAD began 18 scans and 40 guesses with the bonds half made, and refined the lowest, which it also tried at 24 other places. Another learned potential climbed from 32 copies of the lowest tops. DFT tried 3 of the lowest paths, and a lower one may exist. Moves between sites and conformers are taken to be faster than the step. One calculator jumped between all these structures, which is the likely cause of any warning on its trajectory's energy.", "known_errors": ["Against 15 barriers of small molecules on Ru, Rh, Ir and NiAl, derived from measurements (three are those of functionals that match molecular beams, one of them RPBE), the mean absolute error was 0.41 eV (46% of the mean size) in rev-vdW-DF2, 0.50 (55%) in r²SCAN+rVV10, 0.35 (39%) in optB88-vdW and 0.16 (18%) in RPBE. On average rev-vdW-DF2 put the 7 from the gas 0.56 eV (77%) too low, the 5 splittings on the surface 0.29 eV (31%) too low and the 3 recombinations 0.28 eV (22%) too high. In rev-vdW-DF2, 29 differences between them of over 0.2 eV (0.87 on average) were 58% off, and 86% had the right sign. So rev-vdW-DF2 missed our pass mark (0.2 eV and 25%, with differences under 50% off and 85% right in sign). RPBE met it. Trends between faces are barely tested. No measured case had a halogen, a precursor or a large ligand, or was on Mo or a silicide.", "A random 162 steps were searched again on PET-MAD alone, about three times as hard and from another seed. In rev-vdW-DF2 its top was over 0.1 eV lower (about 14% of a typical barrier) in 24, and that much higher in 11. Only 10 of the lower ones were converged saddles that lead to the products, and those were at most 0.5 eV lower.", "As a test of the program alone, VASP made r²SCAN+rVV10 single points on the same structures for 1099 steps of smaller fragments without spin. Its barriers differed from our DFT code's by a mean 0.004 eV (0.6% of their mean size), and by at most 0.03."], "outcome": "The top is a saddle that was converged on DFT's forces, with a negative curvature along its mode. DFT relaxations from its two sides gave the structures before and after it. Those could stop at 0.05 eV/Å, so either may be a shelf and no true minimum.", "top_above_the_reactants_eV": {"rev-vdW-DF2": 1.08, "r²SCAN+rVV10": 1.17, "optB88-vdW": 1.08, "RPBE": 1.09, "range": "0.09 eV, 8% of their mean size (0.09 eV without RPBE)"}, "top_above_the_free_molecule_eV": {"rev-vdW-DF2": 0.25, "r²SCAN+rVV10": 0.51, "optB88-vdW": 0.15, "RPBE": 1.08, "range": "0.93 eV, 187% of their mean size (0.36 eV without RPBE)", "signs": "agree"}, "reaction_energy_eV": {"rev-vdW-DF2": -0.23, "r²SCAN+rVV10": -0.25, "optB88-vdW": -0.26, "RPBE": -0.26, "range": "0.03 eV, 12% of their mean size (0.03 eV without RPBE)", "signs": "agree"}, "rates": {"about": "By transition-state theory, at kT/h over the highest in free energy of the top and the two sides, with no tunnelling, diffusion or count of equivalent paths. Where two fragments meet, a constant is per site, and is to be multiplied by both coverages. The adsorbate's atoms vibrate harmonically on a rigid slab, with imaginary modes and those under 50 cm⁻¹ raised to that, which understates the entropy of what is loosely bound.", "°C": [200, 300, 400], "forward": {"rev-vdW-DF2_zero_point_change_to_the_top_eV": -0.13, "rev-vdW-DF2_prefactor_over_the_top_at_300_°C_per_s": "4.3e+12", "log10_rate_constant_per_s": {"rev-vdW-DF2": [2.5, 4.3, 5.6], "r²SCAN+rVV10": [1.5, 3.5, 4.9], "optB88-vdW": [2.5, 4.3, 5.6], "RPBE": [2.3, 4.2, 5.5], "range": [1.0, 0.8, 0.7], "range_without_RPBE": [1.0, 0.8, 0.7]}}, "backward": {"rev-vdW-DF2_zero_point_change_to_the_top_eV": -0.05, "rev-vdW-DF2_prefactor_over_the_top_at_300_°C_per_s": "4.8e+12", "log10_rate_constant_per_s": {"rev-vdW-DF2": [-0.8, 1.6, 3.3], "r²SCAN+rVV10": [-2.0, 0.6, 2.4], "optB88-vdW": [-1.1, 1.4, 3.1], "RPBE": [-1.2, 1.2, 2.9], "range": [1.2, 1.0, 0.9], "range_without_RPBE": [1.2, 1.0, 0.9]}}, "from_the_gas": {"about": "Of an ideal gas that is trapped at every collision, and then either leaves or takes this step, on 15 sites a nm².", "collisions_per_site_and_s_at_10_Pa": [11000.0, 9800.0, 9000.0], "log10_chance_per_collision": {"rev-vdW-DF2": [-6.2, -5.9, -5.6], "r²SCAN+rVV10": [-8.9, -8.1, -7.5], "optB88-vdW": [-5.1, -5.0, -4.8], "RPBE": [-15.0, -13.1, -11.8], "range": [9.9, 8.1, 7.0], "range_without_RPBE": [3.8, 3.1, 2.7]}}}, "in_rev-vdW-DF2": {"apart": {"CH3C(CH2)CH3*": "C to 1 Al (×2)", "CH3C(CH2)CH2*": "C to 1 Al (×2)", "H*": "H to 1 Al"}, "along_the_path": {"before": {"eV_against_the_top_on_the_structures_mesh": -1.07, "parting_C9–H12_Å": 1.11, "bonded": "C to 1 Al (×2)"}, "top": {"eV_against_the_top_on_the_structures_mesh": 0.0, "parting_C9–H12_Å": 1.7, "bonded": "C to 1 Al (×2); H to 1 Al"}, "after": {"eV_against_the_top_on_the_structures_mesh": -1.33, "parting_C9–H12_Å": 3.1, "bonded": "C to 1 Al (×2); H to 1 Al"}}, "at_the_top": {"bonds_to_the_slab_Å": {"C1–Al(s)": [2.04], "C4–Al(s)": [2.5], "H12–Al(s)": [1.69]}, "own_bonds_Å": {"C1–C4": 1.52, "C4–C5": 1.52, "C4–C9": 1.4}, "bader_charge_e": -1.5, "bader_charges_e": {"C1": -0.6, "C4": -0.24, "C5": 0.03, "C9": -0.03}, "work_function_eV": {"clean": 3.36, "with_it": 3.56}, "largest_move_of_a_slab_atom_Å": 0.28, "wavenumbers_cm-1": "698i 82 91 123 197 252 303 344 375 416 493 537 587 771 873 883 965 979 998 1033 1066 1219 1325 1335 1380 1395 1427 1440 1550 2826 2890 2903 2939 2985 3016 3099", "structure_Å": "C1 0.00 0.00 2.26; H2 0.83 0.58 2.70; H3 -0.02 -0.98 2.78; C4 -1.31 0.73 2.47; C5 -1.21 2.19 2.92; H6 -0.75 2.22 3.93; H7 -2.18 2.70 2.96; H8 -0.53 2.78 2.27; C9 -2.43 0.02 2.91; H10 -3.29 0.56 3.32; H11 -2.30 -1.00 3.28; H12 -3.45 -0.77 1.79; Al(s) 0.38 -0.30 0.27; Al(s) -2.04 1.28 0.14; Al(s) -3.70 -1.14 0.16"}}, "notes": ["No barrier was sought between the gas and its adsorbed state."], "run_times": ["a search for a fragment's poses with the learned potential PET-MAD (96 atoms): 457 s on 16 vCPUs (AMD EPYC).", "a search for a step's saddles with the learned potential PET-MAD (96 atoms): 993 s on 16 vCPUs (AMD EPYC).", "rev-vdW-DF2 search for a saddle and its ends in our DFT code, with the learned potential PET-MAD choosing the steps, 2 runs (96 atoms): 619 to 930 s each on 16 vCPUs (AMD EPYC).", "rev-vdW-DF2 relaxation of a slab in our DFT code (84 atoms): 28 s on 16 vCPUs (AMD EPYC).", "rev-vdW-DF2 single point on a slab in our DFT code, with a search for lower electronic states, 3 runs (84 to 96 atoms): 16 to 299 s each on 16 vCPUs (AMD EPYC).", "r²SCAN+rVV10 single point on a slab in our DFT code, with a search for lower electronic states, 2 runs (84 to 96 atoms): 105 to 172 s each on 16 vCPUs (AMD EPYC).", "optB88-vdW single point on a slab in our DFT code, with a search for lower electronic states, 2 runs (84 to 96 atoms): 30 to 61 s each on 16 vCPUs (AMD EPYC).", "RPBE single point on a slab in our DFT code, with a search for lower electronic states, 2 runs (84 to 96 atoms): 25 to 63 s each on 16 vCPUs (AMD EPYC).", "searches for saddles and their ends with a learned potential, and not DFT (96 atoms): 8 s on one shared H100.", "rev-vdW-DF2 force constants of an adsorbate by finite differences in our DFT code, 2 runs (96 atoms): 651 to 706 s each on 16 vCPUs (AMD EPYC)."]}